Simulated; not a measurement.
{"formula": "KLiTe", "space_group": "P4/nmm", "property": "Bader charges", "method": {"name": "r²SCAN+rVV10, with Bader's analysis of the density", "program": "our DFT code", "known_error": "In our tests on over 100 crystals, our DFT code's and VASP's mean charges of an element differed by 0.01 e in the median, and by about 0.3 e at most, in perchlorates, where our DFT code's match a calculation with all the electrons."}, "notes": ["A Bader charge is not an oxidation state: in a salt it's usually smaller, and in an alloy it also counts how the atoms share the space.", "Our own script averages the atoms' charges, and gives any maximum of the density on a bond between two like atoms of a non-metal or metalloid to those atoms.", "The values leave out spin–orbit coupling.", "The remaining notes are on the crystal's structure and ground state.", "The gap in r²SCAN+rVV10 is typically 20 to 30% too narrow, by our tests.", "With spin–orbit coupling a gap in r²SCAN+rVV10 is usually too narrow, so it needn't be nearer the real one than the gap without."], "caution": "The crystal's structure or ground state is in some doubt; see the notes after the results.", "values": {"mean_charges_e": {"K": 0.78, "Li": 0.88, "Te": -1.65}, "mean_basin_volumes_Å3": {"K": 23.4, "Li": 4.1, "Te": 60.8}}, "structure": {"origin_choice": 2, "cell": {"a": 4.806, "c": 7.647}, "sites": [["K", "2c", 0.25, 0.25, 0.3355], ["Li", "2a", 0.75, 0.25, 0], ["Te", "2c", 0.25, 0.25, 0.7999]], "relaxed_in": "r²SCAN+rVV10", "starting_structure": "a measured one from the Crystallography Open Database"}, "ground_state": {"method": "r²SCAN+rVV10", "program": "our DFT code", "energy_above_hull_meV_per_atom": 0, "magnetic_order": "none"}, "notes_on_the_results": {"notes": ["The remaining notes are on the crystal's structure and ground state.", "Learned potentials relaxed some other structures of this formula and put them higher, and DFT didn't calculate them, so one may still be lower."]}, "run_times": {"this_property": ["Our DFT code, r²SCAN+rVV10 single point with Bader charges (6 atoms, 216 k-points): 7 s on 4 vCPUs (AMD EPYC)."]}}